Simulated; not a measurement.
{"property": "adsorption energy", "adsorbate": "BuSH", "adsorbate_name": "butanethiol", "adsorbate_formula": "C4H10S", "surface": "bare α-MoO₃(010)", "series": ["Adsorption of H2S and the thiols, RSH, on bare α-MoO₃(010), changing the group R", "Adsorption of butyl compounds, BuX, on bare α-MoO₃(010), changing the head group X", "Adsorption of BuSH on bare oxides, changing the oxide"], "definition": "The energy of the slab with one adsorbate, less those of the relaxed clean slab and the free adsorbate, so that a negative one means binding. It has no zero-point, thermal or spin–orbit term.", "method": "Plane-wave PAW DFT, with a dipole correction and Gaussian smearing of 0.01 eV, extrapolated to none. r²SCAN+rVV10 relaxed the slabs at a cutoff of 570 eV with a shifted 2×2 mesh. rev-vdW-DF2, RPBE-D3 and HSE06-D3 are self-consistent single points on those structures, at 510 eV. D3 is the dftd3 library's, with zero damping for RPBE and Becke–Johnson damping for HSE06. The free adsorbate is in a box, at Γ, relaxed from a conformer that the learned potential OrbMol chose. The DFT code's cutoffs are the middle of a smooth edge, and its single points have its search for lower electronic states. The slab's runs have no spin, and that with the adsorbate was tested for a magnetic state. This state may have a partly filled band, so it and the clean slab also had single points with a shifted 4×4 mesh. Those move its energy in r²SCAN+rVV10 only by 0.00 eV, and the first mesh's values are kept.", "slab": "The slab was cut from the bulk crystal, with one double layer of octahedra, of which the lower Mo and two in three of their O are held. Its cell has 54 O and 18 Mo, and one adsorbate on one side, which is 0.77 per nm².", "search": "The learned potential PET-MAD with D3 and another learned potential proposed poses from 240 starts and 48 further moves. DFT took a few steps in 10 trials, and went on to relax 3. The search was for the whole molecule, and didn't look for its reactions, whose products may lie much lower. Starts were put in contact, so a barrier may lie between the gas and a structure here.", "known_errors": "Against 25 measured energies of small molecules on bare MgO, TiO₂ and ZnO, r²SCAN+rVV10 passed our check. It missed them by 0.12 eV on average (20% of their mean), always binding too strongly, and changes between like cases by 0.08 eV (23%). The other methods' errors in the energies were 9% in rev-vdW-DF2, 17% in RPBE-D3, 24% in HSE06-D3 and 19% in ωB97M-V. None of those adsorbates had S, so this case counts as unchecked. In 76 adsorptions of molecules on silicon and, less often, its oxide and nitride, mostly weak ones, the mean differences from our values corrected to CCSD(T) were 8% (0.05 eV) for r²SCAN+rVV10, 10% for rev-vdW-DF2, 12% for ωB97M-V, 15% for RPBE-D3 and 17% for HSE06-D3. In 70 random cases, two searches that were at least as thorough as this one differed by over 0.05 eV in five (by up to 1.2 eV, or about 50%), and in a sixth only one of them found a minimum with the molecule whole. So a lower structure is missed in a few per cent or more. In 25 cases, 1.3 to 2 times the area moved the energy by 0.02 eV on average (1%), and 0.19 at most. In 27 cases on nine crystalline faces, a slab half as thick again moved it by 0.01 eV on average (1%) and 0.08 at most, but on rutile TiO₂(110) the thickness moved it by up to 0.3 eV (12%).", "notes": ["The face's indices are those of the setting Pbnm. The slab is one sheet, which is too thin for a step that removes Mo."], "doubts": ["Some of these results are doubtful; see the notes after them."], "adsorption_energy_eV": {"r²SCAN+rVV10": -0.47, "rev-vdW-DF2": -0.41, "RPBE-D3": -0.42, "HSE06-D3": -0.46}, "agreement": "The 4 functionals agree on the sign. They span 0.06 eV, or 13% of r²SCAN+rVV10's value.", "in_r²SCAN+rVV10": {"geometry": {"about": "A bond here is a distance within 0.4 Å of the sum of two covalent radii, or 0.3 Å with H.", "binding": "No atom of it is within bonding distance of the surface, and it has no ordinary hydrogen bond.", "pair_that_comes_nearest_to_a_bond_ang": {"adsorbate S to surface O": 3.17}, "height_of_its_lowest_S_over_the_outermost_O_ang": 1.74, "largest_move_in_the_slab_but_for_H_ang": {"O": 0.11}, "shortest_distance_to_its_periodic_images_ang": 5.28}, "parts_of_the_energy_eV": {"straining_the_slab": 0.02, "straining_the_adsorbate": 0.0, "between_its_periodic_images_without_the_slab": -0.01, "joining_the_two_in_those_shapes": -0.48}, "rVV10's_term_within_the_whole_eV": -0.3, "bader_charges_e": {"net_on_the_adsorbate's_atoms": 0.13}, "dipole_of_the_free_adsorbate_debye": 1.87, "shift_of_the_vacuum_level_on_adsorption_eV": -0.51, "other_relaxed_structures": [{"binding": "No atom of it is within bonding distance of the surface, and it has no ordinary hydrogen bond.", "energy_from_the_same_zero_eV": -0.44}], "structure": {"about": "In Å, from the slab's nearest atom, with z along the outward normal.", "cell_ang": [[11.036, 0.0, 0.0], [0.0, 11.71, 0.0], [0.0, 0.0, 27.0]], "adsorbate": ["C 3.54 -2.18 2.83", "C 2.20 -1.54 3.15", "C 1.06 -2.12 2.31", "C -0.28 -1.52 2.70", "S -1.71 -2.09 1.73", "H 3.52 -3.26 3.00", "H 3.81 -2.02 1.78", "H 4.34 -1.76 3.45", "H 2.25 -0.46 2.98", "H 1.97 -1.68 4.21", "H 1.25 -1.94 1.25", "H 1.02 -3.21 2.44", "H -0.27 -0.44 2.55", "H -0.50 -1.70 3.76", "H -1.63 -3.39 2.05"], "nearest_atoms_of_the_slab": ["O 0.00 0.00 0.00", "O 3.62 -0.07 -0.01", "O 3.62 -4.02 -0.02", "O 0.02 -4.08 -0.03", "O -3.73 -4.01 0.00", "O -0.02 -2.09 -1.82", "O -3.76 -0.04 0.00", "O 3.64 -2.09 -1.88", "Mo -0.03 -3.83 -1.67", "Mo -0.04 0.09 -1.66"]}}, "orbital_levels_from_the_vacuum_eV": {"about": "A thin slab's edges differ from a thick crystal's, and may be those of either face. An empty level within 1.2 eV of the vacuum is left out.", "r²SCAN+rVV10": {"clean_slab_over_the_whole_zone": {"highest_filled": -8.9, "lowest_empty": -6.58}, "free_adsorbate": {"highest_filled": -5.72}, "clean_slab_on_the_mesh": {"highest_filled": -9.01, "lowest_empty": -6.4}, "with_the_adsorbate_on_the_mesh": {"highest_filled": -6.04, "lowest_empty": -5.88, "shares_of_those_on_the_adsorbate": [0.92, 0.01]}}, "HSE06": {"clean_slab_over_the_whole_zone": {"highest_filled": -9.62, "lowest_empty": -6.35}, "free_adsorbate": {"highest_filled": -6.34}, "clean_slab_on_the_mesh": {"highest_filled": -9.74, "lowest_empty": -6.15}, "with_the_adsorbate_on_the_mesh": {"highest_filled": -6.44, "lowest_empty": -5.8, "shares_of_those_on_the_adsorbate": [0.94, 0.0]}}}, "notes_on_the_results": {"doubts": ["With the adsorbate the slab has little or no gap in r²SCAN+rVV10, so the energy may depend more than usual on the cell, the mesh and the functional."]}, "runs_below": "They are those on the slab with its adsorbate, and any that ran out of memory. The references' had like inputs, and are left out with their warnings. The first steps were stopped after six on purpose, which the DFT code can call a failure.", "run_times": ["relaxations with a learned potential, and not DFT (87 atoms): 35 s on one shared H100.", "search for poses with the learned potential PET-MAD-S 1.6.0 and D3 (87 atoms): 1,383 s on 16 vCPUs (AMD EPYC).", "r²SCAN+rVV10 first steps from several poses in the DFT code, 3 runs (87 atoms): 618 to 829 s each on 8 vCPUs (AMD EPYC, Intel Xeon).", "r²SCAN+rVV10 relaxation, 3 runs (87 atoms): 72 to 528 s each on 8 vCPUs (AMD EPYC, Intel Xeon).", "r²SCAN+rVV10 single point, 2 runs (87 atoms): 1,635 to 1,714 s each on 8 vCPUs (Intel Xeon).", "rev-vdW-DF2 and RPBE single points (87 atoms): 188 s on 8 vCPUs (Intel Xeon).", "run in the DFT code that needed more memory: 1,313 s on 8 vCPUs (Intel Xeon).", "HSE06 single point (87 atoms): 779 s on 16 vCPUs (AMD EPYC).", "r²SCAN+rVV10 single point (87 atoms): 655 s on 16 vCPUs (Intel Xeon)."]}